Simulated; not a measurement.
{"formula": "VAu2", "space_group": "Immm", "property": "relaxed structure and ground state", "method": {"name": "OFR2", "program": "VASP 6.6.1", "in_general": "The crystal is relaxed with density functional theory in VASP, a plane-wave PAW code, using OFR2, a meta-GGA functional that takes the density's Laplacian in place of the orbitals' kinetic energy, with spin. DFT starts from a learned potential's guess (PET-MAD or PET-OMat) where that lies near the starting structure, and from the starting structure too where the guess goes far. A few collinear magnetic orders are tried wherever a moment survives, and the relaxation keeps the starting symmetry unless such an order lowers it. All this is at 0 K, for perfectly ordered crystals, without zero-point energy, spin–orbit coupling, a Hubbard U or long-range dispersion forces. VASP gives the energies, forces and stresses, and our own optimiser moves the atoms and the cell, with the stress corrected for the finite cutoff. In our tests 14 of 17 magnets with up to four atoms gave a result, for 4 to 38 core-hours each, and most larger ones hadn't after three hours on 16 CPUs. Its stress missed its energy's slope by enough to move the volumes of elemental H, Mn and Fe by 4 to 5%, and its forces on Zr were noisy by up to 0.08 eV/Å. Two elements that it doesn't take here converged in it to energies that seem too low by over 0.1 eV per atom, and a compound could do the same.", "caveats": ["In our tests this functional took one or more elements, which it isn't run on, to energies that seem too low by over 0.1 eV per atom. A compound could do the same.", "It is sometimes given in Amm2, a subgroup of this structure's Cmcm."]}, "structure": {"cell": {"a": 3.183, "b": 3.616, "c": 8.456}, "sites": [["V", "2a", 0, 0, 0], ["Au", "4i", 0, 0, 0.3363]], "relaxed_in": "OFR2", "starting_structure": "a measured one from the Crystallography Open Database", "before_relaxation": {"space_group": "Cmcm", "cell": {"a": 8.482, "b": 4.81, "c": 4.684}, "sites": [["V", "4c", 0, 0.22, 0.25], ["Au", "8g", 0.17, 0.72, 0.25]]}}, "values": {"volume_Å3_per_atom": 16.22, "density_g_per_cm3": 15.18, "formation_energy_eV_per_atom": -0.093, "band_gap_eV": 0.0, "magnetic_order": "antiferromagnetic", "net_spin_moment_μB_per_formula_unit": 0.0, "largest_atomic_spin_moment_μB": 1.96}, "measured": ["Measured at an unlisted temperature, in space group Cmcm: a = 8.482 Å, b = 4.810 Å and c = 4.684 Å (Zeitschrift für Metallkunde 53, 433, 1962; COD 1510476). The relaxed volume is 1.9% larger. The relaxed crystal is more symmetric than the measured one: its cell's shape differs by strains of up to 7.0%, and its atoms are displaced by up to 0.15 Å. The measured crystal has twice as many atoms in its primitive cell."], "notes_on_the_results": {"notes": ["Relaxed VAu₂: space group Immm, 3 atoms in the primitive cell, 16.22 Å³ per atom, 15.18 g/cm³", "The crystal began in space group Cmcm with 6 atoms in the primitive cell, and ended within 0.03 Å of this higher symmetry.", "Neighbours: V has 10 Au (8 at 2.78 and 2 at 2.84 Å) and 2 V at 3.18 Å. Au has 7 Au (1 at 2.77, 4 at 2.82 and 2 at 3.18 Å) and 5 V (4 at 2.78 and 1 at 2.84 Å).", "DFT ends in this structure both from the starting structure and from a learned potential's guess.", "Formation energy: −0.093 eV per atom, from bcc V (space group Im-3m) and fcc Au (space group Fm-3m).", "Magnetism: antiferromagnetic, with no net moment. Spins are opposed in all of the V–V pairs at 3.18 Å and in none at 3.62 Å. The spins form alternating (1 0 −1) layers, 3.0 Å apart. The moments within atomic spheres, whose radii are about 0.4 of each atom's shortest bond and so grow with it, are V ±1.96 μB.", "This is the lowest state found from 12 collinear starts. On the structure relaxed from parallel spins, rougher runs with fewer k-points give the states these energies in meV per V, by the share of V–V pairs that are opposed: this order (half at 3.37 Å, all at 4.77 Å and half at 4.89 Å), −92; half at 3.37 Å, 3/4 at 4.77 Å and 5/8 at 4.89 Å, −88; half at 3.37 Å, half at 4.77 Å and 3/4 at 4.89 Å, −77; half at 3.37 Å, 3/4 at 4.77 Å and half at 4.89 Å, −76; all at 3.37 Å, none at 4.77 Å and half at 4.89 Å, −8.5; parallel, 0. With each relaxed and with the full k-points, this state lies 106 meV per V below parallel spins. The list leaves out further states, from −68 up.", "Band gap (OFR2): none, so it is a metal. The density of states at the Fermi level, averaged over about 0.1 eV, is 0.57 per eV per atom."]}, "run_times": {"this_calculation": ["VASP, OFR2 single point, 6 runs (6 atoms, light settings): from 2.7 min (72 k-points, spin-polarised) to 5.8 min (288 k-points, spin-polarised) on 4 vCPUs, summing to 24 min.", "VASP, OFR2 single point, 11 runs (spin-polarised): from 2.7 min (6 atoms, 336 k-points, light settings) to 53 min (24 atoms, 64 k-points, light settings) on 16 vCPUs, summing to 3.2 h.", "VASP, OFR2 single point (24 atoms, 84 k-points, spin-polarised, light settings): 27 min on 32 vCPUs (AMD EPYC).", "The learned potential PET-OMat, finite-difference Hessian to precondition DFT's relaxation, 8 runs: from 8 s (12 atoms) to 12 s (6 atoms) on 4 vCPUs (AMD EPYC), summing to 85 s.", "VASP, OFR2 relaxation, 5 runs (6 atoms, spin-polarised): from 17 min (200 k-points, 4 steps) to 60 min (432 k-points, 4 steps) on 16 vCPUs, summing to 2.4 h.", "VASP, OFR2 relaxation, 3 runs (12 atoms, spin-polarised): from 77 min (240 k-points, 3 steps) to 94 min (96 k-points, 5 steps) on 32 vCPUs (AMD EPYC), summing to 4.2 h.", "VASP, OFR2 single point with band energies (6 atoms, 480 k-points, bands at 634 k-points, spin-polarised): 27 min on 32 vCPUs (AMD EPYC).", "Together these used 255 vCPU-hours."]}}